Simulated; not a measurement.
{"formula": "Mg2NiP", "space_group": "Amm2", "property": "orbital make-up of the electronic states", "method": {"name": "r²SCAN, with Löwdin's projections of the states", "program": "our DFT code", "known_error": "In our tests on 61 crystals, our DFT code and VASP agreed within 0.05 eV on a centre and 1 point on a share nine times in ten, but another choice of orbitals often changes a share by 10 to 60% of itself, and typically moves a centre by 0.1 eV, or by 0.3 for an early metal's d and 0.7 for a metal's p."}, "notes": ["Our DFT code projects the states on free atoms' orbitals, made orthogonal by Löwdin's method, and our own script averages over energy, so counts and shares are approximate.", "A shell's centre is the mean energy of the middle 80% of its filled states, over all its element's atoms, and its marks are the means around their 10% and 90% points. Its count includes its share of the bonds, so a formally empty shell has one too.", "Energies are from the Fermi level, and states are counted down to −12 eV, or −17 for P 3p. A shell may have gaps between its marks, so its centre is a mean and needn't be a level. Weight in a distant band can pull a mark far out, and the centre too.", "Densities of states are of both spins, and are converged to about 5%, except beside narrow peaks and in dips. Those at the Fermi level are averaged over about 0.1 eV, so beside a steep edge they take in its tail.", "The rest of the states lies in shells that aren't named, such as most elements' outer s, or in no orbital, as between the atoms. Most metals' empty p shells aren't projected on, so their neighbours' counts and shares take in part of that weight."], "values": {"filled_shells": {"Ni 3d": {"electrons_per_atom": 9.0, "centre_eV": -2.03, "lower_mark_eV": -3.7, "upper_mark_eV": -0.9}, "P 3p": {"electrons_per_atom": 4.5, "centre_eV": -3.98, "lower_mark_eV": -6.0, "upper_mark_eV": -0.7}}, "states_at_the_fermi_level_per_eV_per_atom": 0.4, "mean_states_per_eV_per_atom_in_ranges_from_the_fermi_level": {"−1.5 to 0 eV": 0.65, "−0.3 to 0 eV": 0.53, "0 to 0.3 eV": 0.34, "0 to 1.5 eV": 0.28}, "shares_at_the_fermi_level_percent": {"Ni 3d": 34, "P 3p": 33, "the rest": 33}, "states_at_the_fermi_level_per_eV_per_atom_of_its_element": {"Ni 3d": 0.54, "P 3p": 0.53}}, "structure": {"cell": {"a": 3.543, "b": 3.85, "c": 9.463}, "sites": [["Mg", "2a", 0, 0, 0], ["Mg", "2b", 0.5, 0, 0.2947], ["Ni", "2a", 0, 0, 0.7106], ["P", "2b", 0.5, 0, 0.5798]], "relaxed_in": "r²SCAN", "starting_structure": "a calculated one from the Alexandria database"}, "ground_state": {"method": "r²SCAN", "program": "our DFT code", "energy_above_hull_meV_per_atom": 125, "magnetic_order": "none"}, "notes_on_the_results": {"notes": ["Within 1.5 eV of the Fermi level the density of states, per eV and atom and averaged over about 0.1 eV, is highest (0.83) at −1.35 eV. It stays above half of that from −2.83 to −0.03 eV, which reaches beyond those 1.5 eV. Within 1.5 eV of the Fermi level it is lowest (0.17) at the upper end of that range."]}, "run_times": {"this_property": ["Our DFT code, r²SCAN single point with density of states (4 atoms, 10×10×10 k-mesh, 6,156-point k-mesh for the density of states): 18 s on 16 vCPUs (Intel Xeon)."]}}